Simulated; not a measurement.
{"formula": "BiGaAl2Se6", "space_group": "C2/c", "property": "one free layer's structure and bands, and the energy to peel it off the crystal", "method": {"name": "r²SCAN+rVV10, with HSE06 for the gap that is marked so", "program": "dft", "known_error": "In our tests its exfoliation energies lay within the wide scatter of measurements for three crystals and 35% under the one measurement for a fourth, the gaps of 11 monolayers were on average a fifth narrower than tunnelling spectra give on a substrate (which itself narrows them), and the ionisation energies of three dichalcogenides were within 0.15 eV of the usual values on a substrate, so that with the narrow gaps their affinities came out 0.4 to 0.6 eV too large, while wide-gap BN's ionisation energy was 1.5 eV too small. Those tests were all without HSE06."}, "notes": ["X lies along the layer's a, and Y along its b.", "The layer's other figures leave out spin–orbit coupling.", "The shortest contact between the crystal's layers is Se–Se.", "The layer was relaxed with about 14 Å of vacuum between its images, keeping its symmetry, and wasn't tested for distortions or unstable vibrations. Its cell is converged to about 0.3% by its stress, with any steps made between relaxations in fixed cells.", "The space group and the ground state are the bulk crystal's, as are the sizes of the errors in the later notes, though their warnings about the method hold for the layer too.", "The remaining notes are on the crystal's structure and ground state.", "Without spin–orbit coupling, the gap in r²SCAN+rVV10 of a compound of Pb, Bi or Po can be far wider than the real one, as it is in PbTe and Bi₂Te₃.", "With spin–orbit coupling a gap in r²SCAN+rVV10 is usually too narrow, so it needn't be nearer the real one than the gap without."], "caution": "Some of these results are doubtful; see the notes after them.", "values": {"exfoliation_energy_meV_per_Å2": 14.0, "exfoliation_energy_meV_per_atom": 63, "layer_band_gap_eV": 2.37, "layer_gap_is_direct": false, "layer_least_direct_gap_eV": 2.48, "layer_valence_top_at": "a point 0.3 of the way from Γ to X", "layer_conduction_bottom_at": "Γ", "layer_band_gap_hse06_eV": 2.77, "layer_band_gap_with_spin_orbit_eV": 1.76, "layer_ionisation_energy_eV": 5.93, "layer_electron_affinity_eV": 3.56, "layer_magnetic_order": "none", "layer_thickness_between_outermost_nuclei_Å": 3.24, "layer_strain_when_freed_percent": {"least": 0.0, "greatest": 0.3}, "layer_spacing_in_the_crystal_Å": 6.27, "shortest_contact_between_layers_Å": 3.71}, "structure": {"free_layer": {"layer_group_in_its_standard_setting": "p2/b11", "cell": {"a": 6.96, "b": 12.988, "gamma": 90.0}, "columns": ["element", "x", "y", "height_Å"], "atoms": [["Bi", 0.25, 0.5864, 0.0], ["Bi", 0.75, 0.4136, 0.0], ["Ga", 0.25, 0.3209, 0.0], ["Ga", 0.75, 0.6791, 0.0], ["Al", 0.4316, 0.9123, -0.869], ["Al", 0.9316, 0.0877, -0.869], ["Al", 0.0684, 0.9123, 0.869], ["Al", 0.5684, 0.0877, 0.869], ["Se", 0.0329, 0.2465, -1.62], ["Se", 0.4034, 0.4342, -1.62], ["Se", 0.5329, 0.7535, -1.62], ["Se", 0.9034, 0.5658, -1.62], ["Se", 0.0923, 0.93, -1.552], ["Se", 0.5923, 0.07, -1.552], ["Se", 0.4077, 0.93, 1.552], ["Se", 0.9077, 0.07, 1.552], ["Se", 0.0966, 0.4342, 1.62], ["Se", 0.4671, 0.2465, 1.62], ["Se", 0.5966, 0.5658, 1.62], ["Se", 0.9671, 0.7535, 1.62]], "relaxed_in": "r²SCAN+rVV10"}, "bulk_crystal": {"cell": {"a": 13.541, "b": 12.949, "c": 6.958, "beta": 112.06}, "sites": [["Bi", "4e", 0, 0.09, 0.25], ["Ga", "4e", 0, 0.8203, 0.25], ["Al", "8f", 0.0723, 0.413, 0.1248], ["Se", "8f", 0.1221, 0.4277, 0.5018], ["Se", "8f", 0.1274, 0.2503, 0.0683], ["Se", "8f", 0.129, 0.0663, 0.6891]], "relaxed_in": "r²SCAN+rVV10", "starting_structure": "a calculated one from the Alexandria database"}}, "ground_state": {"method": "r²SCAN+rVV10", "program": "dft", "energy_above_hull_meV_per_atom": 60, "magnetic_order": "none"}, "notes_on_the_results": {"notes": ["Where the edges lie is less sure than the gap, since other valleys may come close.", "In HSE06, by the DFT code, at the same positions and without spin–orbit coupling, the layer's gap is 2.77 eV, indirect by 0.11 eV. The crystal's gap in HSE06 is 2.54 eV.", "In the DFT code's r²SCAN+rVV10, the layer's gap is 1.76 eV with spin–orbit coupling and 2.37 eV without."]}, "run_times": {"this_property": ["r²SCAN+rVV10 single point, 9 runs (20 atoms, 40 k-points): 10 to 15 s each on 16 vCPUs (AMD EPYC), summing to 1.9 min.", "r²SCAN+rVV10 single point, 3 runs (20 atoms, cell with vacuum): from 25 s (4 k-points) to 51 s (8 k-points) on 4 vCPUs, summing to 1.9 min.", "r²SCAN+rVV10 relaxation in a fixed cell, 4 runs (20 atoms, 8 k-points, cell with vacuum): from 16 s (7 steps) to 43 s (5 steps) on 16 vCPUs (AMD EPYC), summing to 1.8 min.", "r²SCAN+rVV10 single point with band energies, 6 runs (20 atoms, cell with vacuum): from 39 s (6 k-points, bands at 33 k-points) to 73 s (8 k-points, bands at 44 k-points) on 16 vCPUs (AMD EPYC), summing to 4.9 min.", "HSE06 single point with band energies, 2 runs (20 atoms): 30 s (18 k-points, bands at 5 k-points) and 61 s (4 k-points, bands at 3 k-points, cell with vacuum) on 32 vCPUs (AMD EPYC).", "r²SCAN+rVV10+SOC single point with band energies, 2 runs (20 atoms, 4 k-points, cell with vacuum): 42 s (with a search for the band edges over many further k-points) and 52 s (bands at 13 k-points) on 16 vCPUs (AMD EPYC).", "Together these used 3.6 vCPU-hours."]}}